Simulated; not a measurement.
{"formula": "EuB6", "space_group": "Pm-3m", "property": "relaxed structure and ground state", "method": {"name": "vdW-DF2", "program": "VASP 6.6.1", "in_general": "The crystal is relaxed with density functional theory in VASP, a plane-wave PAW code, using vdW-DF2, a nonlocal van der Waals functional, with spin. DFT starts from a learned potential's guess (PET-MAD or PET-OMat) where that lies near the starting structure, and from the starting structure too where the guess goes far. A few collinear magnetic orders are tried wherever a moment survives, and the relaxation keeps the starting symmetry unless such an order lowers it. All this is at 0 K, for perfectly ordered crystals, without zero-point energy, spin–orbit coupling or a Hubbard U. VASP gives the energies, forces and stresses, and our own optimiser moves the atoms and the cell, with the stress corrected for the finite cutoff."}, "notes": ["Eu's 4f electrons are in the valence. Functionals often place such levels poorly, and we haven't tested vdW-DF2 on them."], "caution": "Some of these results are doubtful; see the notes after them.", "structure": {"cell": {"a": 4.189}, "sites": [["Eu", "1a", 0, 0, 0], ["B", "6f", 0.2017, 0.5, 0.5]], "relaxed_in": "vdW-DF2", "starting_structure": "a measured one from the Crystallography Open Database", "before_relaxation": {"space_group": "Pm-3m", "cell": {"a": 4.19}, "sites": [["Eu", "1a", 0, 0, 0], ["B", "6f", 0.2043, 0.5, 0.5]]}}, "values": {"volume_Å3_per_atom": 10.5, "density_g_per_cm3": 4.9, "formation_energy_eV_per_atom": -0.509, "band_gap_eV": 0.0, "magnetic_order": "ferromagnetic", "net_spin_moment_μB_per_formula_unit": 6.88, "largest_atomic_spin_moment_μB": 6.71}, "measured": ["Measured at an unlisted temperature: a = 4.190 Å (Tarascon et al., Solid State Communications, 1981; COD 1008905). The relaxed volume is 0.1% smaller. In the measured cell, the relaxed fractional coordinates put every atom within 0.02 Å of its measured place."], "notes_on_the_results": {"notes": ["Relaxed EuB₆: space group Pm-3m, 7 atoms in the primitive cell, 10.50 Å³ per atom, 4.90 g/cm³", "Neighbours: Eu has 24 B at 3.08 Å. B has 5 B (1 at 1.69 and 4 at 1.77 Å) and 4 Eu at 3.08 Å.", "Formation energy: −0.509 eV per atom, from bcc Eu (space group Im-3m, antiferromagnetic in vdW-DF2) and α-rhombohedral B (space group R-3m).", "Magnetism: undecided, since the lowest states are too close to rank with confidence. One has opposed spins and no net moment, and the results here are for another, which is ferromagnetic, with a net moment of 6.88 μB per formula unit (μ₀M = 1.090 T). The moments within atomic spheres, whose radii are about 0.4 of each atom's shortest bond and so grow with it, are Eu 6.71 μB.", "This is the lowest state found from four collinear starts. On the structure relaxed from parallel spins, rougher runs with fewer k-points give the states these energies in meV per Eu, by the share of Eu–Eu pairs that are opposed: 2/3 at 4.19 Å, −1.0; parallel, 0; 1/3 at 4.19 Å, +1.8; all at 4.19 Å, +5.3. With the full k-points, and relaxed only where that promised a gain, the best other state lies 0.9 meV per Eu higher.", "Band gap (vdW-DF2): none, so it is a metal. The density of states at the Fermi level, averaged over about 0.1 eV, is 0.31 per eV per atom. Its spin polarisation is 86%, in favour of the majority spin."]}, "run_times": {"this_calculation": ["VASP, vdW-DF2 single point, 9 runs (spin-polarised): from 19 s (7 atoms, 54 k-points, light settings) to 2.6 min (14 atoms, 432 k-points) on 16 vCPUs, summing to 9.2 min.", "The learned potential PET-OMat, finite-difference Hessian to precondition DFT's relaxation (7 atoms): 12 s on 4 vCPUs (AMD EPYC).", "VASP, vdW-DF2 relaxation (7 atoms, 256 k-points, spin-polarised, 4 steps): 1.8 min on 16 vCPUs (AMD EPYC).", "VASP, vdW-DF2 single point with band energies (7 atoms, 864 k-points, bands at 78 k-points, spin-polarised): 70 s on 16 vCPUs (AMD EPYC).", "Together these used 3.2 vCPU-hours."]}}